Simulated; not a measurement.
{"material": "amorphous Si₂₃Sb₂₁Ag₅Te₅₁", "nominal_atomic_percent": {"Ag": 5.0, "Sb": 21.0, "Si": 23.0, "Te": 51.0}, "how_its_cells_were_made": "The learned potential PET-MAD-S 1.6 cooled 6 melts of about 100 atoms (starting temperature 1400 to 1500 K) at 15 to 17 K/ps, under 1 GPa and with its pressure corrected to DFT's, to 45% of their starting temperature, and then to 300 K in a few ps. VASP, in r²SCAN+rVV10 without spin, then relaxed each glass's atoms and volume at 0 K. The melts were cooled under a load, which was chosen to bring six trial glasses near their measured densities. So fast a quench leaves more disorder than a real glass has, and the composition may really crystallise or unmix.", "cell": "Number 3 of 6. One cell's values scatter about the glass's.", "atoms_in_the_cell": {"Ag": 5, "Sb": 21, "Si": 23, "Te": 51}, "structure": {"method": "A learned potential's quench, last relaxed in r²SCAN+rVV10 by our DFT code.", "cubic_cell_side_angstrom": 14.799, "positions_angstrom": {"Ag": [[3.43, 6.84, 0.61], [13.22, 8.29, 12.58], [5.96, 0.49, 13.7], [4.69, 12.97, 6.8], [13.16, 9.67, 0.59]], "Sb": [[12.31, 10.15, 4.75], [1.55, 14.07, 10.44], [8.26, 3.21, 4.2], [2.74, 1.0, 8.49], [1.38, 3.59, 9.29], [10.9, 3.84, 12.89], [2.92, 10.16, 11.0], [0.66, 11.42, 12.52], [9.07, 5.99, 2.49], [0.62, 0.78, 5.27], [7.7, 8.11, 6.84], [13.94, 0.01, 1.14], [11.1, 7.38, 0.76], [6.92, 4.09, 14.3], [9.55, 5.87, 7.1], [1.7, 10.89, 2.17], [5.75, 9.22, 3.19], [1.45, 8.65, 4.1], [8.42, 0.36, 4.51], [0.05, 10.08, 6.18], [3.92, 13.96, 12.42]], "Si": [[5.9, 14.58, 5.15], [9.1, 9.95, 1.42], [13.16, 14.25, 4.68], [11.1, 14.53, 10.19], [1.21, 5.36, 7.26], [3.85, 5.09, 11.85], [9.72, 7.59, 13.33], [10.0, 10.94, 11.22], [1.27, 0.28, 2.71], [5.86, 2.74, 3.34], [13.9, 2.54, 10.16], [13.58, 8.19, 7.46], [0.52, 3.63, 1.72], [11.05, 10.9, 0.5], [12.69, 0.98, 8.9], [9.44, 11.23, 13.53], [4.98, 13.67, 3.18], [8.1, 12.01, 1.77], [9.91, 0.28, 6.68], [11.84, 12.36, 10.72], [2.67, 13.19, 3.12], [5.62, 2.55, 10.94], [6.39, 11.78, 3.38]], "Te": [[13.5, 8.22, 3.06], [4.98, 11.39, 12.38], [14.35, 13.99, 8.18], [5.32, 0.52, 9.47], [14.2, 3.29, 4.07], [1.93, 13.24, 14.37], [4.48, 1.96, 5.37], [8.72, 5.56, 12.19], [13.54, 5.71, 6.94], [10.45, 12.8, 2.21], [12.73, 5.76, 13.97], [2.18, 12.99, 5.6], [13.62, 2.67, 0.13], [4.98, 6.84, 13.15], [7.08, 8.45, 9.62], [5.53, 6.5, 6.04], [12.27, 4.44, 10.41], [6.05, 0.67, 1.7], [14.77, 8.18, 9.75], [5.26, 4.77, 1.98], [10.89, 8.54, 11.2], [11.45, 13.11, 6.23], [1.36, 5.29, 11.54], [0.15, 1.26, 12.03], [5.16, 4.71, 9.68], [11.19, 8.9, 7.41], [7.78, 1.97, 12.15], [7.13, 12.11, 5.85], [11.52, 2.21, 7.0], [0.61, 9.01, 13.94], [13.71, 11.38, 9.33], [3.98, 9.66, 1.04], [8.06, 11.03, 9.58], [10.72, 0.23, 12.64], [2.58, 2.18, 1.7], [12.78, 12.98, 13.0], [10.92, 5.55, 4.61], [0.93, 6.01, 1.27], [8.89, 14.61, 8.96], [7.32, 4.02, 6.78], [9.18, 8.84, 3.65], [7.62, 12.9, 14.22], [2.23, 7.49, 8.19], [2.06, 4.55, 5.07], [13.82, 12.31, 3.2], [3.98, 2.74, 12.86], [9.25, 3.3, 0.98], [2.91, 11.68, 8.69], [12.13, 1.2, 3.09], [4.3, 9.23, 5.58], [7.8, 9.17, 13.96]]}}, "density": {"method": "The volume that VASP's r²SCAN+rVV10 gave after the learned potential's quench.", "known_error": "It was about 4% under the measured density in 32 chalcogenide glasses and films.", "g_per_cm3": 5.25}, "thermal_conductivity": {"method": "Calculated by the harmonic theory of Allen and Feldman, in r²SCAN+rVV10 without spin, by our plane-wave PAW DFT code. That relaxed the cell's atoms again at its volume, to 0.003 eV/Å, and found its force constants by perturbation theory, at 420 eV and Γ. They were interpolated to 4×4×4 wavevectors. The long-ranged forces of the Born charges are left out in this cell, where the filled and empty levels at that k-point, which may be a defect's, lie within 0.5 eV, and the levels there are smeared by 0.05 eV. A mode's diffusivity sums its couplings to the others by the heat flux, and we gave that sum's delta function a Gaussian's standard deviation of 0.32 meV, which is four spacings of the lower half of the modes. The modes have Bose–Einstein statistics, and the structure is frozen at every temperature. Anharmonicity, the long free paths of sound waves, any electrons' heat and a film's interfaces are left out.", "known_error": "It usually reads low, and it failed its check on changes. For about 35 chalcogenide glasses and films at room temperature, it gave a median of about 0.75 of the measured value, and 0.6 to 1.15 for eight in ten. Most bulk selenides read about 0.7, as did Ge₂Sb₂Te₅, the best-measured film, while one laboratory's films and two Te-rich glasses mostly read high. It followed the changes among bulk Ge–Ga–Se glasses, but among like tellurides it did worse than assuming none. Other temperatures are unchecked, and many such glasses soften or crystallise below 600 K.", "at_300_k_w_per_m_k": 0.131, "along_x_y_and_z_at_300_k_w_per_m_k": [0.134, 0.132, 0.127], "by_temperature_w_per_m_k": {"100 K": 0.123, "150 K": 0.127, "200 K": 0.129, "250 K": 0.13, "300 K": 0.131, "400 K": 0.131, "500 K": 0.132, "600 K": 0.132}}, "run_times": ["r²SCAN+rVV10 relaxation, perturbation theory and Allen–Feldman sums in our DFT code (100 atoms): 3,645 s on 16 vCPUs (AMD EPYC)."]}